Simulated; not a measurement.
{"formula": "La2NiAu3Sn4", "space_group": "P-4m2", "property": "optical response and colour of a metal", "method": {"name": "r²SCAN", "program": "dft", "known_error": "In our tests on 21 metals, its reflectance near 633 nm missed the measured one by 4 percentage points in the median, but by 19 to 28 in copper, TiN and AuAl₂, and in an earlier test by 38 in VN."}, "notes": ["The spectrum is that of independent particles, without local fields or spin–orbit coupling. The free electrons' damping isn't calculated, but taken as 0.1 eV. The transitions between bands are smeared by 0.1 eV, and their lifetimes, which would smooth peaks and dips, are left out.", "A reflectance is a flat surface's at normal incidence, and the colour is that of its mirror reflection in daylight. They and ε are means over polarisations. The film is free-standing and has that mean ε, and the sunlight is AM1.5G. The sphere is far smaller than the wavelength, and a value for a range is a mean over photon energy.", "r²SCAN puts the filled d bands of Au too high, so any transitions from them begin too low, in a true metal by some tenths of an eV. r²SCAN misplaces the f levels of La, so the transitions from or to them are unreliable.", "The lowest plasmon is taken as the first energy at which ε₁ rises through zero with an ε₂ under 2, or under 5 if that zero is sharp. The strongest peak of energy loss can lie far higher. Over 8 eV ε₁ often grazes zero, so the plasmon can be many eV wide, and another zero could have counted. Its energy hasn't been tested against measurement."], "values": {"unscreened_plasma_energy_of_free_electrons_eV": 4.33, "least_unscreened_plasma_energy_over_polarisations_eV": 3.27, "polarisation_of_plasmon_and_onset": "across c", "lowest_plasmon_eV": 12.24, "interband_onset_eV": null, "reflectance_percent": {"450 nm": 48, "550 nm": 52, "633 nm": 55, "650 nm": 56}, "permittivity_at_633_nm": {"ε1": -2.2, "ε2": 18}, "interband_ε2": {"0.5 eV": 54, "0.75 eV": 28, "1 eV": 20, "1.25 eV": 27, "1.5 eV": 24, "2 eV": 18, "3 eV": 14, "5 eV": 7.8}, "plasmonic_quality_−ε1/ε2_at_633_nm": 0.12, "colour_CIELAB": {"L*": 78, "a*": 1, "b*": 4, "C*": 4}, "sunlight_absorbed_by_an_opaque_piece_percent": 42, "daylight_through_a_10_nm_film_percent": 27, "width_of_hyperbolic_range_eV": 0.0, "absorption_of_a_small_sphere_in_water_um2_per_um3": {"400 to 700 nm": 17, "700 to 1350 nm": 5.9}, "mean_interband_ε2_from_800_to_2500_nm": 28}, "structure": {"cell": {"a": 4.592, "c": 11.184}, "sites": [["La", "2g", 0, 0.5, 0.2298], ["Ni", "1a", 0, 0, 0], ["Au", "1b", 0.5, 0.5, 0], ["Au", "2g", 0, 0.5, 0.6432], ["Sn", "1c", 0.5, 0.5, 0.5], ["Sn", "1d", 0, 0, 0.5], ["Sn", "2g", 0, 0.5, 0.8807]], "relaxed_in": "r²SCAN", "starting_structure": "a calculated one from the Alexandria database"}, "ground_state": {"method": "r²SCAN", "program": "dft", "energy_above_hull_meV_per_atom": 55, "magnetic_order": "none"}, "notes_on_the_results": {"notes": ["The free electrons' plasma energy is 4.33 eV (4.8 across c and 3.3 along c). The plasmon is given for light polarised across c, where the crystal conducts best. That polarisation's ε₁ first rises through zero at 1.07 eV, but with an ε₂ of 27 that is too damped to count as a plasmon. The lowest zero that is sharp, or has little loss, is the plasmon at 12.24 eV.", "Up to 8 eV, the mean ε₂ of the transitions between bands has a local peak of 28 at 1.3 eV. For light polarised across c, the ε₂ of the transitions between bands is already over 1 at 0.3 eV, the lowest energy that is looked at, so no onset is given. A clear window, in which it stays under 1 just above the plasmon, is looked for only where the plasmon lies under 5 eV.", "At 633 nm, by axis, ε is −4.2 + 18i across c and 1.7 + 20i along c. Depending on the polarisation, it reflects 57% across c and 52% along c, a contrast of 5 points.", "The absorption of a small sphere of it in water has no strong, clear peak between 0.5 and 5 eV, but rises to 69 μm² per μm³ by 5 eV. The sphere's plasmon needs ε₁ near −3.5 and a small ε₂.", "From 2.49 eV to 3.79 eV, ε₁ is negative for one polarisation and positive for another, and that is the widest of several such stretches. But to count as hyperbolic it has to be larger in size than ε₂ in both, and no such range is 0.05 eV wide. Within that stretch it comes nearest at 2.94 eV, where ε is −1.9 + 14i across c and 2.1 + 15i along c."]}, "run_times": {"this_property": ["r²SCAN single point with independent-particle optics (10 atoms, 256 k-points, 128-point k-mesh for the optics, 174 bands, k·p interpolation between the k-points): 2.4 min on 4 vCPUs (AMD EPYC)."]}}